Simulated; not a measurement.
{"formula": "Ba2CaIrO6", "space_group": "Fm-3m", "property": "a calculation that gave no result", "of": {"calculation": "spin-polarised G₀W₀", "settings": {"start": "HSE06"}}, "method": {"name": "spin-polarised G₀W₀, for the crystal as relaxed in r²SCAN", "program": "VASP 6.6.1"}, "notes": ["The remaining notes are on the crystal's structure and ground state.", "The magnetic orders were compared without spin–orbit coupling, which is strong on Ir, and can change which is lowest.", "r²SCAN can choose the wrong magnetic order, or give one to a crystal that really has none."], "caution": "The crystal's structure or ground state is in some doubt; see the notes after the results.", "structure": {"cell": {"a": 8.37}, "sites": [["Ba", "8c", 0.25, 0.25, 0.25], ["Ca", "4a", 0, 0, 0], ["Ir", "4b", 0.5, 0.5, 0.5], ["O", "24e", 0.2698, 0, 0]], "relaxed_in": "r²SCAN", "starting_structure": "a measured one from the Crystallography Open Database"}, "ground_state": {"method": "r²SCAN", "program": "our DFT code", "energy_above_hull_meV_per_atom": 0, "magnetic_order": "antiferromagnetic"}, "notes_on_the_results": {"notes": ["In so large a cell the basis's effect is found with parallel spins, and with those r²SCAN+U left no gap.", "The remaining notes are on the crystal's structure and ground state.", "Without a U, the gap in r²SCAN of a compound with moments on an open d shell can be several times too narrow."]}, "run_times": {"this_calculation": ["VASP, ground state for G₀W₀, unfinished, 2 runs: 69 s (10 atoms, 4 k-points) and 4.5 min (20 atoms, 2 k-points) on 16 vCPUs (AMD EPYC)."]}}